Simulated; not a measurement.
{"formula": "K3B6O10Br", "space_group": "R3m", "property": "point defect", "of": {"defect": "Se on Br's site"}, "method": {"name": "r²SCAN supercell at one k-point, searched from several starting structures in PBEsol, corrected for its size, and set against HSE06's band edges", "program": "VASP 6.6.1, with our DFT code for the band edges and the permittivity, and pydefect 0.10.1 for the correction", "known_error": "Twenty-four acceptors' levels were 0.26 eV from measured ones on average, and mostly too deep; formation energies were 0.5 eV off for Schottky and Frenkel pairs, nearly all in halides, and a like calculation of neutral oxygen vacancies was 0.8 eV off."}, "notes": ["Charges from +1 to −1 were calculated, in a supercell of 80 atoms whose images lie 10.1 Å apart. There, at one mean-value k-point, away from Γ, VASP relaxed ten defect structures with PBEsol, and then, with r²SCAN, the best at each charge that the defect held. A relaxation stops, often at its first step in the second functional, once it is predicted to gain under 4 meV more in the first or 8 meV in the second, and that gain is counted. One that runs out of steps may have up to 50 meV left. The size correction (after Kumagai and Oba) uses a static permittivity of 4.9 to 5.1 by axis.", "The remaining notes are on the crystal's structure and ground state.", "The gap in r²SCAN is typically 20 to 30% too narrow, by our tests."], "caution": "Some of these results are doubtful; see the notes after them.", "structure": {"cell": {"a": 10.114, "c": 8.859}, "sites": [["K", "9b", 0.1527, 0.8473, 0], ["B", "9b", 0.1501, 0.8499, 0.5538], ["B", "9b", 0.2461, 0.7539, 0.3359], ["O", "3a", 0, 0, 0.6624], ["O", "9b", 0.2222, 0.7778, 0.4928], ["O", "18c", 0.1002, 0.4328, 0.2572], ["Br", "3a", 0, 0, 0.2205]], "relaxed_in": "r²SCAN", "starting_structure": "a measured one from the Crystallography Open Database"}, "values": {"host_band_gap_eV": 6.65, "stable_charges": [1, 0, -1], "transition_levels": [{"charges": "+1/0", "above_valence_band_eV": 0.75, "below_conduction_band_eV": 5.91}, {"charges": "0/-1", "above_valence_band_eV": 3.35, "below_conduction_band_eV": 3.3}], "formation_energy_with_fermi_level_at_valence_band_top_eV": {"+1": 0.04, "0": 0.79, "-1": 4.14}, "formation_energy_with_fermi_level_in_mid_gap_eV": 0.79, "growth_for_these_energies": {"favours_the_defect": "most", "chemical_potentials_from_elements_at_0_K_eV": {"Se": -0.29, "Br": -2.27}, "in_equilibrium_with": ["solid K₂B₄O₇ from the Materials Project", "solid K₅B₁₉O₃₁ from the Materials Project", "solid K₂Se₂ from the Materials Project"]}, "unpaired_electrons": {"+1": 2, "0": 1, "-1": 0}, "capture_of_a_carrier": {"charge_before": -1, "captures": "hole", "zero_phonon_line_eV": 3.35, "relaxation_energy_eV": 0.74, "mean_phonon_energy_meV": 51, "huang_rhys_factor": 14.6, "classical_barrier_to_nonradiative_capture_eV": 2.29, "emission_peak_if_radiative_eV": 2.61, "emission_width_at_300_K_eV": 0.53}}, "ground_state": {"method": "r²SCAN", "program": "our DFT code", "energy_above_hull_meV_per_atom": 0, "magnetic_order": "none"}, "notes_on_the_results": {"notes": ["Aligned by the mean electrostatic potential, HSE06's valence-band top lies 0.49 eV below r²SCAN's, and its conduction-band bottom 0.23 eV above r²SCAN's, whose gap is 5.93 eV with the supercell's settings. Unless it is said below, a deep level stays put while those edges move, so its depth changes by that edge's shift.", "At a charge of −1, it has 6 K at 3.17 to 3.20 Å, 10 O at 3.83 to 4.12 Å and 3 B at 3.87 Å, where Br had 6 K at 3.32 Å, 10 O at 3.91 to 4.00 Å and 3 B at 3.95 Å. At a charge of 0, with one unpaired electron and 93% of the atoms' spin on one Se, it has 6 K at 3.32 to 3.35 Å, 10 O at 3.94 to 3.99 Å and 3 B at 3.99 Å, where Br had 6 K at 3.32 Å, 10 O at 3.91 to 4.00 Å and 3 B at 3.95 Å. At a charge of +1, with two unpaired electrons and 90% of the atoms' spin on one Se, it has 6 K at 3.40 to 3.75 Å, 13 O at 3.55 to 4.10 Å and 6 B at 3.58 to 3.99 Å, where Br had 6 K at 3.32 Å, 10 O at 3.91 to 4.00 Å and 3 B at 3.95 Å (of which 3 O are now 4.21 to 4.33 Å away), and lies 0.4 Å off the site.", "At a charge of −1 the defect can capture a hole from the valence-band top, which frees 3.35 eV. The atoms then move, by 3.2 amu^½ Å in mass-weighted distance, and give 0.74 eV to phonons, so the emission peaks at 2.61 eV. Of that relaxation, 0.40 eV is the correction for the cell's size, mostly for the ions' polarisation beyond it. The motion and its forces are only those within the cell. By the forces that set off that motion, the phonons' mean energy is 51 meV, and so the Huang–Rhys factor is 15. That makes the band 0.46 eV wide at half its height in the cold, and 0.53 eV at 300 K. The two states' parabolas cross 2.3 eV up, which is the classical barrier to capture without light. Any error in HSE06's gap passes into these energies. Stiff modes rule the phonons' mean energy, so the Huang–Rhys factor is a lower bound. The hole is taken from its band's edge, though by this method it first traps itself in this crystal, by 0.72 eV, which would lower the zero-phonon line by as much. In our tests in GaN, this method's emission peaks were 0.15 to 0.9 eV too low.", "Br₂ and O₂ are taken as no richer than at 1000 K and 1 bar, and all else is at 0 K. With the Fermi level less than 2.51 eV below the conduction-band bottom its energy is below zero, so it would form until it had pushed the Fermi level back.", "By this method, the last hole at a charge of +1 is bound hardly more deeply, if at all, than one that traps itself in the perfect crystal, which gains 0.72 eV with its self-interaction avoided. So it may belong or pass to the host, and that charge may not be stable. Each charge's spin was chosen at a k-point that splits degenerate levels, and in PBEsol unless another came close there, so a higher one may be the true one. Only the nearest neighbours are listed, so longer bonds may be left out. HSE06 often makes so wide a gap too narrow, by a few tenths of an eV or, in the widest, by over 2 eV, so levels may lie further from one edge or both than is given, and one just inside the true gap may be missed. The edges' error also passes into the formation energies of charged states, and of those with a shallow or localised carrier."]}, "run_times": {"this_property": ["Our DFT code, r²SCAN single point (20 atoms, 54 k-points): 11 s on 4 vCPUs (AMD EPYC).", "Our DFT code, HSE06 single point (20 atoms, 3×3×3 k-mesh): 18 s on 16 vCPUs (Intel Xeon).", "Our DFT code, r²SCAN single point with band energies (20 atoms, 100 k-points, bands at 4 k-points): 15 s on 4 vCPUs (Intel Xeon).", "Our DFT code, r²SCAN DFPT Γ-point phonons, permittivity and Born charges with their ground state (20 atoms, 54 k-points, further k-points of its own for the field's response): 35 s on 16 vCPUs (AMD EPYC).", "pydefect, finite-size charge corrections, 10 runs: 2 to 3 s each on 4 vCPUs, summing to 22 s.", "Its runs, timed or not, include those on the perfect crystal, and any on an element, but not those behind its hull of competing phases."]}}